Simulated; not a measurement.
{"material": "amorphous Lu₀.₈Hf₀.₂O₁.₆ on Ge", "family": "amorphous insulators on silicon, germanium and other cubic channels", "design": {"channel": "Ge", "host": "Lu", "guest": "Hf", "share": 0.2, "nitrogen": 0}, "what": "one periodic stack of amorphous Lu₀.₈Hf₀.₂O₁.₆ and Ge(001), with two interfaces", "formula": "Hf9Lu36Ge88O88", "method": "A stack is periodic, with two abrupt interfaces on Ge(001), and has no native oxide, interlayer, hydrogen or fixed charge. The insulator has just enough extra anions to take the electrons of the faces' cut bonds. The insulator was melted and quenched between the faces by the learned potential PET-MAD, with every mass set to 25 u, under restraints that keep the channel whole, its back bonds free of anions, the anions apart and the film unpolarised. Then r²SCAN relaxed it for up to about eight steps at one k-point, with the channel's inner planes held, and lined up the two sides by the potentials at their atoms. The insulator's edges are medians over 6 cells of the glass alone, which PET-MAD quenched and r²SCAN relaxed. They are from PBE0 with 1/ε∞ of exact exchange, in one snapshot of PET-MAD's zero-point and 300 K vibrations. The channel's edges are HSE06's at r²SCAN's lattice, with the valence edge raised as spin–orbit coupling raises r²SCAN's. The code is our DFT code, but for the channel's lattice and spin–orbit shift and the glass's ε∞, which are VASP's.", "check_against_measurements": {"summary": "This method failed its check, against internal photoemission from one group on 12 channels and photoemission from seven groups on silicon. Between channels, a change in the insulator's conduction edge over the channel's valence edge was 0.68 eV off (root mean square), where 0.5 was allowed and predicting no change gives 0.70. A change of insulator was 0.69 eV off for electrons, against 0.64, and 0.87 for holes, against 0.92. Without silica, both were about twice as far off as predicting no change. Against internal photoemission, the conduction edges of insulators other than silica lay 0.5 eV too low on silicon, on average, and 0.5 eV too high on germanium. Barriers for holes were 0.7 eV too high on average, and Al₂O₃'s and HfO₂'s on silicon 0.9 to 2.3 eV too high. Nine of the alloy channels weren't compared, SiGe among them. The channel's gap, which the barrier for electrons subtracts, is unchecked, as are the density, the permittivity and the bonds.", "properties": {}}, "caveats": ["The potential feels no long-range field, and it sets where the ions near the interface end up, and so the interface's dipole. Melting eight pairs again in r²SCAN moved their mean barriers by up to 0.7 eV, and the standard errors leave that out.", "A stack has a gap if r²SCAN gives it over 0.3 eV at its one k-point. The others are averaged in, and the mean is unsound if they are the majority.", "By our own rule, a cell is partly crystallised if its cations' strongest Bragg peak is over half a perfect crystal's. Glassy ones have 0.15 to 0.4 of it, and some lie between.", "The hybrid's gaps of these glasses can miss those of real films by about 2 eV either way. Silica's is 9.9 eV against a measured 8.9 (Afanas'ev and Stesmans, 2000)."], "this_stack": {"electron_barrier_ev": 2.519, "hole_barrier_ev": 2.677, "r2scan_gap_at_one_k_point_ev": 0.909}, "mean_of_all_stacks": {"electron_barrier_ev": 2.73, "hole_barrier_ev": 2.466, "percent_with_a_gap": 100.0}, "partly_crystallised": false, "strongest_bragg_peak_of_the_cations": 0.254, "mean_atom_of_the_channel_faces": {"bonds_to_insulator_anions": 2.062, "bonds_to_insulator_cations": 0.0, "bonds_along_the_face": 0.0, "share_with_under_four_bonds": 0.0}, "largest_force_left_ev_angstrom": 0.096, "quench_ps": 14.1, "structure_from_learned_potential": {"lattice_angstrom": [[11.361, 0.0, 0.0], [0.0, 11.361, 0.0], [0.0, 0.0, 30.57]], "sites_fractional": [["Ge", 0.9855, 0.9776, 0.4638], ["Ge", 0.2524, 0.2933, 0.4676], ["Ge", 0.965, 0.4884, 0.4725], ["Ge", 0.2642, 0.7768, 0.4607], ["Ge", 0.4739, 0.9792, 0.4635], ["Ge", 0.768, 0.2581, 0.4688], ["Ge", 0.4762, 0.5022, 0.4673], ["Ge", 0.7593, 0.7758, 0.4605], ["Ge", 0.1083, 0.3876, 0.4207], ["Ge", 0.3638, 0.1337, 0.4233], ["Ge", 0.1213, 0.8756, 0.4148], ["Ge", 0.3742, 0.6349, 0.4168], ["Ge", 0.6182, 0.3713, 0.4239], ["Ge", 0.8765, 0.1233, 0.42], ["Ge", 0.6178, 0.8828, 0.4156], ["Ge", 0.8727, 0.6275, 0.4204], ["Ge", 0.9999, 0.2505, 0.3731], ["Ge", 0.2483, 0.0066, 0.3728], ["Ge", 0.9986, 0.7458, 0.3716], ["Ge", 0.2465, 0.5023, 0.3734], ["Ge", 0.4964, 0.2484, 0.3746], ["Ge", 0.7495, 0.0043, 0.3719], ["Ge", 0.5025, 0.7505, 0.3704], ["Ge", 0.7452, 0.4982, 0.375], ["Ge", 0.125, 0.125, 0.3252], ["Ge", 0.375, 0.375, 0.3252], ["Ge", 0.125, 0.625, 0.3252], ["Ge", 0.375, 0.875, 0.3252], ["Ge", 0.625, 0.125, 0.3252], ["Ge", 0.875, 0.375, 0.3252], ["Ge", 0.625, 0.625, 0.3252], ["Ge", 0.875, 0.875, 0.3252], ["Ge", 0.0, 0.0, 0.2787], ["Ge", 0.25, 0.25, 0.2787], ["Ge", 0.0, 0.5, 0.2787], ["Ge", 0.25, 0.75, 0.2787], ["Ge", 0.5, 0.0, 0.2787], ["Ge", 0.75, 0.25, 0.2787], ["Ge", 0.5, 0.5, 0.2787], ["Ge", 0.75, 0.75, 0.2787], ["Ge", 0.125, 0.375, 0.2323], ["Ge", 0.375, 0.125, 0.2323], ["Ge", 0.125, 0.875, 0.2323], ["Ge", 0.375, 0.625, 0.2323], ["Ge", 0.625, 0.375, 0.2323], ["Ge", 0.875, 0.125, 0.2323], ["Ge", 0.625, 0.875, 0.2323], ["Ge", 0.875, 0.625, 0.2323], ["Ge", 0.0, 0.25, 0.1858], ["Ge", 0.25, 0.0, 0.1858], ["Ge", 0.0, 0.75, 0.1858], ["Ge", 0.25, 0.5, 0.1858], ["Ge", 0.5, 0.25, 0.1858], ["Ge", 0.75, 0.0, 0.1858], ["Ge", 0.5, 0.75, 0.1858], ["Ge", 0.75, 0.5, 0.1858], ["Ge", 0.125, 0.125, 0.1394], ["Ge", 0.375, 0.375, 0.1394], ["Ge", 0.125, 0.625, 0.1394], ["Ge", 0.375, 0.875, 0.1394], ["Ge", 0.625, 0.125, 0.1394], ["Ge", 0.875, 0.375, 0.1394], ["Ge", 0.625, 0.625, 0.1394], ["Ge", 0.875, 0.875, 0.1394], ["Ge", 0.0096, 0.9931, 0.0945], ["Ge", 0.2496, 0.2465, 0.0921], ["Ge", 0.9975, 0.5033, 0.0908], ["Ge", 0.2515, 0.7518, 0.0885], ["Ge", 0.4955, 0.0036, 0.0907], ["Ge", 0.7545, 0.2458, 0.0927], ["Ge", 0.4966, 0.5058, 0.0922], ["Ge", 0.7561, 0.744, 0.0924], ["Ge", 0.1233, 0.3757, 0.0471], ["Ge", 0.3588, 0.116, 0.0416], ["Ge", 0.1299, 0.8852, 0.0408], ["Ge", 0.3833, 0.634, 0.0395], ["Ge", 0.619, 0.3699, 0.0502], ["Ge", 0.8973, 0.1248, 0.0499], ["Ge", 0.6321, 0.8748, 0.0494], ["Ge", 0.8802, 0.6278, 0.0401], ["Ge", 0.0172, 0.2389, 0.9961], ["Ge", 0.2069, 0.0331, 0.9821], ["Ge", 0.9831, 0.7819, 0.9919], ["Ge", 0.2696, 0.4763, 0.0022], ["Ge", 0.4743, 0.2682, 0.0023], ["Ge", 0.783, 0.9819, 0.0093], ["Ge", 0.5478, 0.7415, 0.9938], ["Ge", 0.7286, 0.5019, 0.0023], ["O", 0.0881, 0.9779, 0.9472], ["Lu", 0.7236, 0.7017, 0.7081], ["O", 0.869, 0.8799, 0.4886], ["O", 0.6208, 0.5993, 0.9775], ["O", 0.0238, 0.0163, 0.695], ["O", 0.5486, 0.2211, 0.9532], ["O", 0.1537, 0.1838, 0.9735], ["O", 0.5782, 0.0137, 0.8905], ["Lu", 0.6228, 0.935, 0.6438], ["O", 0.6084, 0.1012, 0.6118], ["O", 0.2123, 0.1133, 0.8717], ["O", 0.842, 0.3927, 0.486], ["Lu", 0.0956, 0.704, 0.7569], ["O", 0.2935, 0.4405, 0.6937], ["Lu", 0.0999, 0.6841, 0.5594], ["O", 0.9244, 0.2248, 0.9484], ["O", 0.392, 0.5808, 0.893], ["Lu", 0.4708, 0.1135, 0.7605], ["O", 0.9628, 0.2331, 0.8401], ["Lu", 0.007, 0.4004, 0.8105], ["Lu", 0.0548, 0.3956, 0.579], ["O", 0.373, 0.8712, 0.4844], ["O", 0.4543, 0.2896, 0.6598], ["Lu", 0.8148, 0.1725, 0.5887], ["O", 0.1024, 0.8946, 0.7718], ["Lu", 0.5389, 0.9142, 0.8356], ["O", 0.2163, 0.7679, 0.6034], ["Lu", 0.2686, 0.9397, 0.6227], ["Lu", 0.988, 0.664, 0.8792], ["Lu", 0.8079, 0.4475, 0.882], ["O", 0.551, 0.0323, 0.5077], ["Lu", 0.4849, 0.4889, 0.6748], ["Lu", 0.2805, 0.4803, 0.7642], ["O", 0.2358, 0.8534, 0.6904], ["O", 0.9511, 0.4461, 0.6308], ["Hf", 0.624, 0.229, 0.6616], ["O", 0.2686, 0.6736, 0.78], ["O", 0.715, 0.5399, 0.5755], ["O", 0.5758, 0.7964, 0.9403], ["O", 0.099, 0.6398, 0.6894], ["O", 0.7362, 0.2586, 0.8841], ["Lu", 0.4843, 0.1233, 0.5608], ["O", 0.6576, 0.8158, 0.592], ["O", 0.8338, 0.9858, 0.5888], ["O", 0.5113, 0.535, 0.5232], ["O", 0.2003, 0.4008, 0.8269], ["O", 0.0663, 0.0336, 0.5059], ["Lu", 0.7906, 0.1672, 0.8245], ["O", 0.9814, 0.2272, 0.5717], ["O", 0.6543, 0.2986, 0.795], ["Hf", 0.7271, 0.969, 0.7378], ["O", 0.425, 0.5373, 0.611], ["O", 0.8626, 0.0284, 0.8697], ["Lu", 0.34, 0.4222, 0.5616], ["Lu", 0.5726, 0.6473, 0.5837], ["O", 0.1848, 0.7113, 0.5017], ["O", 0.0957, 0.0008, 0.6081], ["Lu", 0.9566, 0.9175, 0.6382], ["O", 0.7286, 0.2213, 0.5236], ["O", 0.8531, 0.8683, 0.9749], ["O", 0.483, 0.3044, 0.5529], ["Lu", 0.749, 0.4339, 0.7536], ["O", 0.603, 0.0895, 0.704], ["Lu", 0.2485, 0.6295, 0.6479], ["O", 0.3175, 0.0603, 0.5727], ["Hf", 0.3622, 0.675, 0.8378], ["O", 0.9544, 0.7199, 0.814], ["O", 0.7962, 0.8207, 0.7627], ["O", 0.0909, 0.5122, 0.7621], ["O", 0.7327, 0.0596, 0.9621], ["O", 0.1854, 0.6684, 0.8709], ["O", 0.5384, 0.7194, 0.8413], ["Lu", 0.6473, 0.3902, 0.5441], ["O", 0.6633, 0.6015, 0.7608], ["O", 0.4042, 0.2933, 0.7753], ["O", 0.0109, 0.5226, 0.5258], ["Lu", 0.0283, 0.1047, 0.8941], ["Lu", 0.2161, 0.4922, 0.8923], ["Hf", 0.1806, 0.0015, 0.7224], ["Lu", 0.9298, 0.9086, 0.8127], ["O", 0.8425, 0.5525, 0.7023], ["O", 0.1854, 0.516, 0.9578], ["O", 0.7923, 0.6366, 0.8887], ["O", 0.2008, 0.1186, 0.7728], ["O", 0.7059, 0.7345, 0.512], ["O", 0.6295, 0.6157, 0.6537], ["Lu", 0.7692, 0.4811, 0.639], ["Lu", 0.7494, 0.6802, 0.8161], ["O", 0.7881, 0.8955, 0.6776], ["O", 0.042, 0.7424, 0.9407], ["O", 0.9138, 0.3396, 0.7476], ["O", 0.3787, 0.3774, 0.9794], ["O", 0.3485, 0.4159, 0.4831], ["Lu", 0.236, 0.9705, 0.8192], ["Lu", 0.2739, 0.2327, 0.8231], ["O", 0.8363, 0.4898, 0.8147], ["O", 0.6234, 0.0269, 0.7882], ["O", 0.3966, 0.6516, 0.6963], ["O", 0.0807, 0.9186, 0.8605], ["Hf", 0.5178, 0.3777, 0.8273], ["O", 0.4158, 0.289, 0.869], ["Lu", 0.5765, 0.6247, 0.9028], ["O", 0.9355, 0.7685, 0.5863], ["Hf", 0.4114, 0.822, 0.7075], ["O", 0.202, 0.2859, 0.522], ["O", 0.2248, 0.3036, 0.6051], ["O", 0.0095, 0.4824, 0.8789], ["Hf", 0.2646, 0.2746, 0.6663], ["O", 0.623, 0.4727, 0.8668], ["O", 0.319, 0.9873, 0.9441], ["Lu", 0.1384, 0.1248, 0.5585], ["Lu", 0.9449, 0.1842, 0.7099], ["O", 0.7605, 0.4111, 0.9554], ["O", 0.7299, 0.852, 0.8459], ["O", 0.426, 0.5179, 0.8066], ["Lu", 0.7327, 0.9206, 0.9096], ["O", 0.588, 0.8476, 0.7159], ["O", 0.2769, 0.0987, 0.6784], ["O", 0.1861, 0.5347, 0.5882], ["O", 0.4102, 0.0724, 0.8279], ["Hf", 0.8017, 0.8376, 0.5558], ["Lu", 0.0147, 0.469, 0.6979], ["Lu", 0.4222, 0.1142, 0.9007], ["O", 0.3413, 0.8493, 0.8568], ["O", 0.3665, 0.9459, 0.7551], ["Hf", 0.731, 0.2324, 0.9448], ["O", 0.6973, 0.3216, 0.607], ["O", 0.4431, 0.8835, 0.6476], ["Lu", 0.1918, 0.8478, 0.9098], ["O", 0.8102, 0.1794, 0.6627], ["O", 0.6537, 0.3879, 0.6918], ["O", 0.8578, 0.0667, 0.7662], ["O", 0.0975, 0.2869, 0.6897]]}, "structure_after_r2scan": {"lattice_angstrom": [[11.361, 0.0, 0.0], [0.0, 11.361, 0.0], [0.0, 0.0, 30.57]], "sites_fractional": [["Ge", 0.9882, 0.9765, 0.4634], ["Ge", 0.2554, 0.29, 0.4669], ["Ge", 0.9691, 0.4865, 0.4713], ["Ge", 0.2645, 0.7748, 0.4593], ["Ge", 0.4763, 0.9771, 0.4625], ["Ge", 0.7708, 0.2586, 0.467], ["Ge", 0.4781, 0.4979, 0.4673], ["Ge", 0.7618, 0.776, 0.4594], ["Ge", 0.1115, 0.3837, 0.4202], ["Ge", 0.3668, 0.1323, 0.4234], ["Ge", 0.1223, 0.8751, 0.4142], ["Ge", 0.3765, 0.6321, 0.4173], ["Ge", 0.6193, 0.3703, 0.4236], ["Ge", 0.8791, 0.1223, 0.4199], ["Ge", 0.6192, 0.8816, 0.4149], ["Ge", 0.8756, 0.6284, 0.4202], ["Ge", 0.0006, 0.2498, 0.3722], ["Ge", 0.2491, 0.0069, 0.3722], ["Ge", 0.9996, 0.7463, 0.3706], ["Ge", 0.2476, 0.5017, 0.3729], ["Ge", 0.4968, 0.2482, 0.3738], ["Ge", 0.7505, 0.0043, 0.3713], ["Ge", 0.5023, 0.7493, 0.3699], ["Ge", 0.7466, 0.4983, 0.3746], ["Ge", 0.125, 0.125, 0.3252], ["Ge", 0.375, 0.375, 0.3252], ["Ge", 0.125, 0.625, 0.3252], ["Ge", 0.375, 0.875, 0.3252], ["Ge", 0.625, 0.125, 0.3252], ["Ge", 0.875, 0.375, 0.3252], ["Ge", 0.625, 0.625, 0.3252], ["Ge", 0.875, 0.875, 0.3252], ["Ge", 0.0, 0.0, 0.2787], ["Ge", 0.25, 0.25, 0.2787], ["Ge", 0.0, 0.5, 0.2787], ["Ge", 0.25, 0.75, 0.2787], ["Ge", 0.5, 0.0, 0.2787], ["Ge", 0.75, 0.25, 0.2787], ["Ge", 0.5, 0.5, 0.2787], ["Ge", 0.75, 0.75, 0.2787], ["Ge", 0.125, 0.375, 0.2323], ["Ge", 0.375, 0.125, 0.2323], ["Ge", 0.125, 0.875, 0.2323], ["Ge", 0.375, 0.625, 0.2323], ["Ge", 0.625, 0.375, 0.2323], ["Ge", 0.875, 0.125, 0.2323], ["Ge", 0.625, 0.875, 0.2323], ["Ge", 0.875, 0.625, 0.2323], ["Ge", 0.0, 0.25, 0.1858], ["Ge", 0.25, 0.0, 0.1858], ["Ge", 0.0, 0.75, 0.1858], ["Ge", 0.25, 0.5, 0.1858], ["Ge", 0.5, 0.25, 0.1858], ["Ge", 0.75, 0.0, 0.1858], ["Ge", 0.5, 0.75, 0.1858], ["Ge", 0.75, 0.5, 0.1858], ["Ge", 0.125, 0.125, 0.1394], ["Ge", 0.375, 0.375, 0.1394], ["Ge", 0.125, 0.625, 0.1394], ["Ge", 0.375, 0.875, 0.1394], ["Ge", 0.625, 0.125, 0.1394], ["Ge", 0.875, 0.375, 0.1394], ["Ge", 0.625, 0.625, 0.1394], ["Ge", 0.875, 0.875, 0.1394], ["Ge", 0.0102, 0.9925, 0.0948], ["Ge", 0.2504, 0.2444, 0.0924], ["Ge", 0.9989, 0.5019, 0.0915], ["Ge", 0.2529, 0.7502, 0.089], ["Ge", 0.496, 0.0019, 0.0912], ["Ge", 0.7548, 0.2447, 0.0934], ["Ge", 0.4975, 0.5047, 0.0924], ["Ge", 0.7571, 0.7425, 0.0925], ["Ge", 0.1235, 0.3732, 0.0477], ["Ge", 0.3607, 0.1135, 0.0418], ["Ge", 0.1313, 0.8831, 0.0414], ["Ge", 0.3839, 0.6315, 0.0392], ["Ge", 0.6199, 0.3669, 0.0508], ["Ge", 0.8962, 0.1242, 0.0499], ["Ge", 0.6325, 0.8736, 0.0495], ["Ge", 0.8812, 0.6243, 0.0398], ["Ge", 0.0199, 0.2338, 0.9964], ["Ge", 0.2094, 0.0283, 0.9835], ["Ge", 0.9852, 0.7792, 0.9935], ["Ge", 0.2701, 0.4724, 0.0031], ["Ge", 0.4762, 0.2653, 0.0035], ["Ge", 0.7847, 0.9789, 0.01], ["Ge", 0.5539, 0.7362, 0.9947], ["Ge", 0.7307, 0.4963, 0.0039], ["O", 0.0907, 0.9765, 0.948], ["Lu", 0.7286, 0.6911, 0.7087], ["O", 0.8704, 0.8798, 0.4877], ["O", 0.6216, 0.5921, 0.9794], ["O", 0.0311, 0.0062, 0.6945], ["O", 0.5491, 0.2146, 0.9545], ["O", 0.1592, 0.1808, 0.9769], ["O", 0.5819, 0.0047, 0.891], ["Lu", 0.6263, 0.9237, 0.6442], ["O", 0.6137, 0.0892, 0.6112], ["O", 0.2148, 0.106, 0.8714], ["O", 0.8449, 0.3927, 0.4843], ["Lu", 0.1005, 0.6949, 0.7574], ["O", 0.2985, 0.4252, 0.694], ["Lu", 0.1059, 0.6759, 0.5591], ["O", 0.929, 0.2193, 0.9486], ["O", 0.3964, 0.5728, 0.8949], ["Lu", 0.4714, 0.1014, 0.7601], ["O", 0.964, 0.2283, 0.8409], ["Lu", 0.0118, 0.3939, 0.8106], ["Lu", 0.0587, 0.3867, 0.5787], ["O", 0.3739, 0.8698, 0.4822], ["O", 0.4594, 0.2764, 0.6595], ["Lu", 0.819, 0.1641, 0.5874], ["O", 0.1061, 0.8863, 0.772], ["Lu", 0.543, 0.9051, 0.8357], ["O", 0.2248, 0.7573, 0.6028], ["Lu", 0.2783, 0.9281, 0.6226], ["Lu", 0.9923, 0.6582, 0.8807], ["Lu", 0.8148, 0.4375, 0.8827], ["O", 0.5566, 0.0231, 0.5073], ["Lu", 0.4892, 0.4745, 0.6749], ["Lu", 0.2884, 0.4753, 0.764], ["O", 0.243, 0.8408, 0.6903], ["O", 0.9554, 0.4377, 0.6305], ["Hf", 0.6285, 0.2168, 0.6612], ["O", 0.2734, 0.6678, 0.7816], ["O", 0.7184, 0.5327, 0.5762], ["O", 0.5857, 0.7887, 0.9414], ["O", 0.1044, 0.6298, 0.6896], ["O", 0.7396, 0.2486, 0.8854], ["Lu", 0.4907, 0.1163, 0.5601], ["O", 0.6644, 0.8057, 0.5918], ["O", 0.8398, 0.9777, 0.5871], ["O", 0.5161, 0.5295, 0.5228], ["O", 0.2054, 0.3933, 0.8269], ["O", 0.072, 0.0271, 0.5056], ["Lu", 0.7933, 0.1591, 0.8246], ["O", 0.9872, 0.217, 0.572], ["O", 0.6611, 0.2907, 0.7959], ["Hf", 0.7313, 0.9587, 0.738], ["O", 0.4284, 0.5261, 0.6116], ["O", 0.8665, 0.0205, 0.8695], ["Lu", 0.3426, 0.412, 0.5616], ["Lu", 0.5756, 0.6389, 0.5857], ["O", 0.186, 0.711, 0.5011], ["O", 0.1046, 0.9897, 0.6079], ["Lu", 0.9612, 0.9102, 0.6371], ["O", 0.7353, 0.2181, 0.5218], ["O", 0.8558, 0.8653, 0.9766], ["O", 0.4869, 0.2974, 0.5524], ["Lu", 0.7542, 0.4233, 0.7538], ["O", 0.6081, 0.0778, 0.7035], ["Lu", 0.2542, 0.6203, 0.6482], ["O", 0.3257, 0.0507, 0.5729], ["Hf", 0.3668, 0.6676, 0.8397], ["O", 0.9593, 0.7109, 0.815], ["O", 0.8011, 0.8106, 0.7631], ["O", 0.0977, 0.5036, 0.762], ["O", 0.7357, 0.0549, 0.9624], ["O", 0.1899, 0.6627, 0.8732], ["O", 0.5432, 0.7101, 0.843], ["Lu", 0.6508, 0.3839, 0.5436], ["O", 0.6685, 0.5911, 0.7613], ["O", 0.4119, 0.2847, 0.7758], ["O", 0.0181, 0.5149, 0.5247], ["Lu", 0.0302, 0.0978, 0.8938], ["Lu", 0.2198, 0.4844, 0.8926], ["Hf", 0.1876, 0.989, 0.722], ["Lu", 0.9327, 0.9, 0.8128], ["O", 0.848, 0.5424, 0.7025], ["O", 0.1844, 0.5041, 0.9581], ["O", 0.7965, 0.6267, 0.89], ["O", 0.2138, 0.1076, 0.7718], ["O", 0.7127, 0.7278, 0.5104], ["O", 0.6325, 0.6054, 0.6548], ["Lu", 0.7735, 0.4699, 0.6392], ["Lu", 0.7547, 0.6705, 0.8167], ["O", 0.7927, 0.8861, 0.6775], ["O", 0.0457, 0.7392, 0.9425], ["O", 0.9203, 0.3302, 0.7475], ["O", 0.38, 0.3736, 0.9814], ["O", 0.3493, 0.4135, 0.4829], ["Lu", 0.2401, 0.9601, 0.8192], ["Lu", 0.279, 0.2247, 0.8229], ["O", 0.8402, 0.4802, 0.8152], ["O", 0.6277, 0.0179, 0.7881], ["O", 0.3992, 0.6342, 0.6995], ["O", 0.0834, 0.9106, 0.8611], ["Hf", 0.5227, 0.3689, 0.8279], ["O", 0.4215, 0.2792, 0.8693], ["Lu", 0.5817, 0.6145, 0.9038], ["O", 0.9423, 0.761, 0.5852], ["Hf", 0.4169, 0.8057, 0.709], ["O", 0.2064, 0.278, 0.5213], ["O", 0.2286, 0.292, 0.6046], ["O", 0.0148, 0.4766, 0.8792], ["Hf", 0.2691, 0.2616, 0.6659], ["O", 0.6282, 0.4624, 0.8681], ["O", 0.321, 0.9816, 0.9452], ["Lu", 0.1455, 0.1164, 0.5589], ["Lu", 0.9494, 0.1724, 0.7095], ["O", 0.7633, 0.4039, 0.9574], ["O", 0.735, 0.8434, 0.8467], ["O", 0.4304, 0.5097, 0.8085], ["Lu", 0.7362, 0.9126, 0.9101], ["O", 0.5924, 0.8364, 0.717], ["O", 0.2865, 0.086, 0.6786], ["O", 0.1904, 0.525, 0.5885], ["O", 0.4148, 0.0633, 0.8281], ["Hf", 0.807, 0.829, 0.555], ["Lu", 0.0202, 0.4581, 0.6978], ["Lu", 0.4255, 0.1046, 0.9008], ["O", 0.3471, 0.8425, 0.8583], ["O", 0.3722, 0.9303, 0.7561], ["Hf", 0.7311, 0.2271, 0.9458], ["O", 0.7007, 0.3119, 0.6064], ["O", 0.4499, 0.8618, 0.6478], ["Lu", 0.1949, 0.8442, 0.9108], ["O", 0.8165, 0.1685, 0.6616], ["O", 0.6593, 0.3753, 0.6918], ["O", 0.863, 0.0565, 0.7664], ["O", 0.1019, 0.2747, 0.6888]]}, "definitions": "The barrier for holes is the channel's valence edge less the insulator's, and that for electrons is the insulator's conduction edge less the channel's. By our own rule, the glass's valence edge passes over one filled level for every 20 anions, which in oxides usually puts it 0.2 to 0.7 eV under the highest, and with nitrogen can put it further. Its conduction edge passes over up to as many empty levels that are spread over fewer than ten atoms.", "run_times": ["r²SCAN and HSE06 on the channel's crystal in our DFT code (8 atoms): 44 s on 16 vCPUs (Intel Xeon).", "melt, quench and vibrations of the glass with PET-MAD, 6 runs (104 atoms): 2,492 to 2,646 s each on 4 vCPUs (AMD EPYC).", "r²SCAN relaxation of the glass in our DFT code, 6 runs (104 atoms): 141 to 782 s each on 16 vCPUs (AMD EPYC, Intel Xeon).", "levels of the glass in our DFT code, once with HSE06 and twice with dielectric-dependent PBE0, 6 runs (104 atoms): 577 to 1,160 s each on 16 vCPUs (AMD EPYC, Intel Xeon).", "melt and quench of the insulator on the channel with PET-MAD, 10 runs (221 atoms): 728 to 1,458 s each on 16 vCPUs (AMD EPYC, Intel Xeon).", "r²SCAN relaxation of the stack in our DFT code, 10 runs (221 atoms): 308 to 902 s each on 16 vCPUs (AMD EPYC, Intel Xeon)."]}